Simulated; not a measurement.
{"formula": "C13H10Br2FNO", "space_group": "P-1", "property": "effective masses", "method": {"name": "r²SCAN+rVV10 without spin–orbit coupling or phonons, as the bare bands' conductivity masses, averaged over each edge's carriers at 300 K", "program": "The DFT code and BoltzTraP2 26.3.1"}, "notes": ["A carrier's mass is the harmonic mean over directions.", "The distance to the next band is the least at one k-point, among the states within 0.1 eV of the edge.", "A density-of-states mass gives the effective density of states at 300 K, and can lie under the conductivity mass where a band isn't parabolic.", "Coordinates of k are in the reciprocal axes of the conventional cell.", "The remaining notes are on the crystal's structure and ground state.", "In a crystal of molecules, the gap in r²SCAN+rVV10 was typically 35 to 45% narrower than by G₀W₀ in our tests."], "structure": {"cell": {"a": 7.81, "b": 8.186, "c": 11.647, "alpha": 84.84, "beta": 84.41, "gamma": 62.5}, "sites": [["C", "2i", 0.0131, 0.2121, 0.1118], ["C", "2i", 0.0654, 0.8642, 0.1908], ["C", "2i", 0.1008, 0.3549, 0.3671], ["C", "2i", 0.12, 0.9955, 0.8238], ["C", "2i", 0.1067, 0.1967, 0.4245], ["C", "2i", 0.1021, 0.6753, 0.2323], ["C", "2i", 0.1464, 0.8202, 0.8623], ["C", "2i", 0.1951, 0.0685, 0.1263], ["C", "2i", 0.2111, 0.4348, 0.4016], ["C", "2i", 0.2114, 0.602, 0.3421], ["C", "2i", 0.223, 0.1215, 0.5169], ["C", "2i", 0.3247, 0.3557, 0.4965], ["C", "2i", 0.3313, 0.1983, 0.5551], ["H", "2i", -0.0032, 0.3465, 0.0804], ["H", "2i", 0.0343, 0.3322, 0.762], ["H", "2i", 0.0074, 0.4156, 0.296], ["H", "2i", 0.0214, 0.1334, 0.4003], ["H", "2i", 0.2406, 0.027, 0.8062], ["H", "2i", 0.2904, 0.7082, 0.8728], ["H", "2i", 0.3281, 0.079, 0.1065], ["H", "2i", 0.3583, 0.8001, 0.1731], ["H", "2i", 0.4096, 0.417, 0.524], ["H", "2i", 0.4184, 0.1366, 0.6288], ["O", "2i", 0.2953, 0.6803, 0.3764], ["N", "2i", 0.2156, 0.9022, 0.1658], ["Br", "2i", 0.2591, 0.501, 0.1094], ["Br", "2i", 0.3315, 0.3053, 0.8641], ["F", "2i", 0.2304, 0.9673, 0.5724]], "relaxed_in": "r²SCAN+rVV10", "starting_structure": "a measured one from the Crystallography Open Database"}, "values": {"electron_mass_mₑ": 3.0, "electron_masses_by_direction_mₑ": {"at 6° from [01−1]": 1.9, "at 19° from [111]": 2.8, "at 13° from the normal to the bc plane": 9.0}, "electron_density_of_states_mass_mₑ": 2.9, "effective_density_of_conduction_states_at_300_K_per_cm3": 1.2e+20, "conduction_bottom_at": "zone-boundary point k = (0.5, 0, 0)", "distance_to_the_next_conduction_band_eV": 0.07, "hole_mass_mₑ": 16, "hole_masses_by_direction_mₑ": {"at 10° from c": 10, "at 18° from [110]": 16, "at 3° from [1−10]": "over 50"}, "hole_density_of_states_mass_mₑ": 11, "effective_density_of_valence_states_at_300_K_per_cm3": 9.5e+20, "valence_top_at": "zone-boundary point k = (0.5, 0.5, 0.5)", "distance_to_the_next_valence_band_eV": 0.02}, "ground_state": {"method": "r²SCAN+rVV10", "program": "dft", "energy_above_hull_meV_per_atom": 250, "magnetic_order": "none"}, "notes_on_the_results": {"on_the_method": {"known_error": "We have no test on crystals of molecules or on bands as narrow as its electrons' and holes', whose masses depend strongly on the functional, and whose real carriers often hop as small polarons."}}, "run_times": {"this_property": ["r²SCAN+rVV10 single point with band energies, 6 runs (56 atoms, 18 k-points): from 16 s (bands at 1 k-point) to 94 s (bands at 320 k-points) on 16 vCPUs, summing to 5.0 min.", "BoltzTraP2, band interpolation and Boltzmann transport (56 atoms, 9 bands, 368 irreducible k-points): 3 s on 4 vCPUs (AMD EPYC).", "Together these used 80 vCPU-minutes."]}}